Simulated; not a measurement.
{"formula": "AgCO3", "space_group": "C2/c", "property": "dielectric response", "method": {"name": "r²SCAN finite displacements for the vibrations and the Born charges, by forces and Berry phases, and HSE06 perturbation theory for the electronic permittivity, at 0 K, in its magnetic order", "program": "dft", "known_error": "In our tests of this method on magnetic insulators in which HSE06 gave a value, most of them with a U, the electronic permittivity was typically 5% from the measured one (12 crystals, whose mean errors reached 10%), and the static one typically 7% (15, many measured at room temperature, whose mean errors reached 21%), but no tested crystal had a moment on a 4d or 5d metal."}, "notes": ["Perturbation theory here doesn't take r²SCAN with spin, so the electronic permittivity is HSE06's, on the same structure.", "The indices and the reflectance, at normal incidence, hold well below the gap and above the vibrations, and the polarisability is by Clausius and Mossotti's relation. A single permittivity is a mean over directions, and the single index and the reflectance follow from the mean electronic permittivity. The principal indices are listed lowest first, and the birefringence is their spread.", "Tensors have x along a and y in the plane of a and b, and a Born tensor is that of the atom at its site's listed position, with a row for each direction of the field. An element's sites are numbered in the structure's order.", "The listed frequencies are harmonic, at Γ and transverse, with each degenerate set given once. Stability away from Γ wasn't calculated.", "The remaining notes are on the crystal's structure and ground state.", "r²SCAN can choose the wrong magnetic order, or give one to a crystal that really has none."], "caution": "Some of these results are doubtful; see the notes after them.", "structure": {"cell": {"a": 8.987, "b": 4.772, "c": 6.588, "beta": 124.26}, "sites": [["Ag", "4c", 0.25, 0.25, 0], ["C", "4e", 0, 0.2414, 0.25], ["O", "4e", 0, 0.5147, 0.25], ["O", "8f", 0.133, 0.1161, 0.2703]], "relaxed_in": "r²SCAN", "starting_structure": "a calculated one from the Materials Project"}, "values": {"static_permittivity": 10.8, "electronic_permittivity": 5.74, "ionic_permittivity": 5.1, "refractive_index": 2.4, "principal_refractive_indices": [1.698, 2.653, 2.701], "birefringence": 1.002, "reflectance_below_the_gap": 0.169, "electronic_polarisability_Å3_per_formula_unit": 8.53, "static_permittivity_tensor": [[8.77, 0, 4.61], [0, 12.4, 0], [4.61, 0, 11.4]], "electronic_permittivity_tensor": [[4.98, 0, 2.2], [0, 7.04, 0], [2.2, 0, 5.2]], "born_charges_e": [{"site": "Ag", "mean": 2.6, "tensor": [[2.15, -0.22, 1.15], [-0.03, 2.75, -0.16], [0.92, -0.17, 2.9]]}, {"site": "C", "mean": 2.92, "tensor": [[3.58, 0, 0.01], [0, 5.08, 0], [2.2, 0, 0.1]]}, {"site": "O1", "mean": -2.02, "tensor": [[-1.1, 0, -0.7], [0, -3.93, 0], [-0.69, 0, -1.03]]}, {"site": "O2", "mean": -1.75, "tensor": [[-2.31, 0.86, -0.23], [1.03, -1.95, 0.4], [-1.22, 0.75, -0.99]]}], "infrared_active_frequencies_cm-1": [96, 118, 136, 140, 156, 195, 250, 336, 370, 694, 710, 818, 1074, 1305, 1398], "permittivity_that_each_adds": [0.01, 0.86, 0.38, 0.27, 1.08, 0.24, 0.28, 0.54, 0.46, 0.01, 0.01, 0.01, 0.02, 0.57, 0.35], "other_optical_frequencies_cm-1": [107, 182, 186, 221, 272, 319, 679, 682, 819, 1066, 1313, 1443], "highest_polar_longitudinal_frequency_cm-1": 1508}, "ground_state": {"method": "r²SCAN", "program": "dft", "energy_above_hull_meV_per_atom": 7, "magnetic_order": "antiferromagnetic", "kind_of_order_is_decided_in_this_method": false}, "notes_on_the_results": {"notes": ["Of the 5.10 that the ions add to the mean permittivity, 1.08 comes from the vibration at 156 cm⁻¹ (kinetic energy 72% O and 25% Ag), 0.86 from that at 118 cm⁻¹ (65% O and 27% Ag) and 0.57 from that at 1305 cm⁻¹ (72% C and 28% O). The polar vibrations' mean frequency, weighted by what each adds and taken over inverse squares, is 179 cm⁻¹.", "The lowest optical vibration's kinetic energy is 89% Ag and 11% O, and the highest one's 72% C and 28% O.", "Where the gap without exact exchange is narrow or closed, as it is here, HSE06's electronic permittivity can be far off.", "Whether it has a gap depends on its magnetic state, since it is a metal in at least one other that was tried.", "The structure's symmetry forbids piezoelectricity.", "For comparison, the crystal was relaxed again and calculated wholly in PBEsol, with a U of 5 eV on Ag. Its volume there is 1.3% larger. Its gap on the k-mesh is then 0.40 eV. That gives a mean electronic permittivity of 16.67 and a static one of 22.4, with the lowest vibration at 82 cm⁻¹. That relaxation, and any run in PBEsol with phonons or Berry phases, count in this record's times, but not in its values.", "The remaining notes are on the crystal's structure and ground state.", "The crystal's relaxation began in space group R-3c with 10 atoms in the primitive cell, and didn't keep that symmetry.", "The magnetic order is undecided, since the states that were compared may fill their orbitals differently.", "Without a U, the gap in r²SCAN of a compound with moments on an open d shell can be several times too narrow."]}, "run_times": {"this_property": ["r²SCAN finite-difference Γ-point phonons with their ground state (20 atoms, 150 k-points, spin-polarised): 5.5 min on 16 vCPUs (AMD EPYC).", "r²SCAN single point with Berry-phase polarisation, 16 runs (20 atoms, 240 k-points, spin-polarised): 14 to 51 s each on 16 vCPUs (AMD EPYC), summing to 11 min.", "HSE06 single point (20 atoms, 36 k-points, spin-polarised): 30 s on 16 vCPUs (AMD EPYC).", "HSE06 DFPT permittivity and Born charges with their ground state (20 atoms, 36 k-points, further k-points of its own for the field's response, spin-polarised): 9.8 min on 32 vCPUs (AMD EPYC).", "PBEsol+U single point, 4 runs (20 atoms, spin-polarised): from 6 s (24 k-points, light settings) to 14 s (40 k-points) on 4 vCPUs (AMD EPYC), summing to 36 s.", "PBEsol+U single point (20 atoms, 192 k-points, spin-polarised): 12 s on 16 vCPUs (AMD EPYC).", "PBEsol+U search for the lowest filling of the orbitals, 2 runs (20 atoms, 12 k-points, spin-polarised, light settings): 12 to 17 s each on 4 vCPUs (AMD EPYC).", "PBEsol+U relaxation, 2 runs (20 atoms, spin-polarised): 15 s (150 k-points, 2 steps) and 22 s (80 k-points, 10 steps) on 16 vCPUs (AMD EPYC).", "PBEsol+U single point with band energies, 2 runs (20 atoms, 150 k-points, spin-polarised): 19 s (bands at 58 k-points) and 22 s (bands at 166 k-points) on 16 vCPUs (AMD EPYC).", "PBEsol+U DFPT Γ-point phonons, permittivity and Born charges with their ground state (20 atoms, 150 k-points, further k-points of its own for the field's response, spin-polarised): 3.2 min on 16 vCPUs (AMD EPYC).", "Together these used 11 vCPU-hours."]}}